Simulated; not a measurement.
{"formula": "La2Co3As4", "space_group": "P-4m2", "property": "plasma frequency and Fermi velocity", "method": {"name": "r²SCAN", "program": "The DFT code and BoltzTraP2 26.3.1", "known_error": "In our tests on 28 metals, its plasma frequencies missed the measured ones by 13% in the median and were mostly too high, most of all in the magnets Fe and FeSn, at 1.7 and 2.6 times the measured."}, "notes": ["BoltzTraP2 interpolated the bands from 126 irreducible k-points. The sums over the Fermi surface are at 300 K, without spin–orbit coupling. The plasma frequency is Drude's, unscreened. All electrons are taken to have one mean free path λ, which isn't calculated. Correlations that make electrons heavier are left out.", "These are the figures of the magnetic order that is given, and can change much with that order.", "The remaining notes are on the crystal's structure and ground state.", "r²SCAN puts the magnetic metals Cr, Fe and Co too low in energy beside many of their compounds, so one that has been made can seem unstable, most of all where that element is among its competing phases.", "r²SCAN can give a metal moments that are too large, or that the real one lacks, and can choose the wrong order."], "caution": "The crystal's structure or ground state is in some doubt; see the notes after the results.", "structure": {"cell": {"a": 4.118, "c": 9.863}, "sites": [["La", "2g", 0, 0.5, 0.2615], ["Co", "1a", 0, 0, 0], ["Co", "1b", 0.5, 0.5, 0], ["Co", "1c", 0.5, 0.5, 0.5], ["As", "2g", 0, 0.5, 0.6056], ["As", "2g", 0, 0.5, 0.8872]], "relaxed_in": "r²SCAN", "starting_structure": "a calculated one, made by putting other elements into a structure from the Materials Project or the Crystallography Open Database and relaxing it with the learned potential PET-OMat"}, "values": {"plasma_frequency_eV": 2.91, "rms_fermi_velocity_1e5_m_per_s": 3.78, "resistivity_times_mean_free_path_1e-16_ohm_m2": 23.1, "lowest_plasma_frequency_eV": 2.8, "highest_plasma_frequency_eV": 2.96, "resistivity_times_mean_free_path_along_best_axis_1e-16_ohm_m2": 22.0, "resistivity_times_mean_free_path_along_worst_axis_1e-16_ohm_m2": 25.9, "spin_polarisation_of_current_percent": 13}, "ground_state": {"method": "r²SCAN", "program": "dft", "energy_above_hull_meV_per_atom": 93, "magnetic_order": "ferrimagnetic", "kind_of_order_is_decided_in_this_method": false}, "notes_on_the_results": {"notes": ["The plasma frequency is 2.96 eV in the ab plane and 2.80 along c, with a root mean square of 2.91.", "The resistivity times λ is 22.0 × 10⁻¹⁶ Ω m² in the ab plane and 25.9 along c, with a harmonic mean of 23.1.", "The mean plasma frequency is 2.19 eV for the majority spin and 1.92 eV for the minority spin, which add in squares. In these sums the two spins have 0.21 and 0.21 states per eV and atom, with root-mean-square velocities of 3.98 and 3.56 × 10⁵ m/s. With one relaxation time, the current's spin polarisation is 13%, in favour of the majority spin.", "The remaining notes are on the crystal's structure and ground state.", "The magnetic order is undecided, since the lowest states are too close to rank with confidence."]}, "run_times": {"this_property": ["r²SCAN single point with band energies, 3 runs (9 atoms, 576 k-points, spin-polarised): from 22 s (bands at 56 k-points) to 58 s (bands at 320 k-points) on 16 vCPUs (AMD EPYC), summing to 1.8 min.", "BoltzTraP2, band interpolation and Boltzmann transport, 2 runs (9 atoms): 3 s (10 bands, 56 irreducible k-points) and 4 s (13 bands, 126 irreducible k-points) on 4 vCPUs (AMD EPYC).", "Together these used 29 vCPU-minutes."]}}